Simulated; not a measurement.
{"formula": "RbZn2NpCl8", "space_group": "R-3", "property": "effective masses", "method": {"name": "r²SCAN+rVV10 without spin–orbit coupling or phonons, as the bare bands' conductivity masses, averaged over each edge's carriers at 300 K", "program": "The DFT code and BoltzTraP2 26.3.1"}, "notes": ["A carrier's mass is the harmonic mean over directions.", "The distance to the next band is the least at one k-point, among the states within 0.1 eV of the edge.", "A density-of-states mass is that of one band with both spins which would hold as many carriers.", "The moments are held in their order, which a real crystal may have lost at 300 K. Another order, even of nearly the same energy, can halve or double a heavy mass.", "Values are capped at 50 mₑ. A heavier mass is only rough, and the interpolation's noise can make it far too light.", "In reality an actinide's 5f bands are much changed by spin–orbit coupling and by correlation, which are left out, so the figures for any edge that is made of them are only a rough guide.", "Coordinates of k are in the reciprocal axes of the conventional cell.", "The remaining notes are on the crystal's structure and ground state.", "A partly filled 5f shell has several states in r²SCAN, and a calculation can end in one that is up to 0.1 eV per atom above the lowest, with another gap and another ranking of the magnetic orders.", "The ground state's moments on neptunium are the spins alone, without the orbital moments that spin–orbit coupling brings. The real moments on neptunium, and their order, may be quite different, or they may vanish.", "r²SCAN puts the filled 5f levels of neptunium too high and the empty ones too low, so the real gap may be much wider than r²SCAN's, as it was by 1.5 to 2 eV in our tests of three dioxides.", "r²SCAN+rVV10 can choose the wrong magnetic order, or give one to a crystal that really has none."], "caution": "Some of these results are doubtful; see the notes after them.", "values": {"electron_mass_mₑ": "over 50", "electron_masses_by_direction_mₑ": {"in the ab plane": "over 50", "along c": "over 50"}, "electron_density_of_states_mass_mₑ": 21, "effective_density_of_conduction_states_at_300_K_per_cm3": 2.4e+21, "conduction_bottom_at": "zone-boundary point k = (0, 0, 1.5)", "distance_to_the_next_conduction_band_of_its_spin_eV": 0.13, "distance_to_the_conduction_bottom_of_the_other_spin_eV": 0.8, "hole_mass_mₑ": "over 50", "hole_masses_by_direction_mₑ": {"in the ab plane": "over 50", "along c": "over 50"}, "hole_density_of_states_mass_mₑ": 22, "effective_density_of_valence_states_at_300_K_per_cm3": 2.6e+21, "valence_top_at": "zone-boundary point k = (0, 0.5, 1)", "distance_to_the_next_valence_band_of_its_spin_eV": 0.1, "distance_to_the_valence_top_of_the_other_spin_eV": 1.6}, "structure": {"cell": {"a": 6.353, "c": 27.84}, "sites": [["Rb", "3a", 0, 0, 0], ["Zn", "6c", 0, 0, 0.2569], ["Np", "3b", 0, 0, 0.5], ["Cl", "6c", 0, 0, 0.3351], ["Cl", "18f", 0.0104, 0.3536, 0.5587]], "relaxed_in": "r²SCAN+rVV10", "starting_structure": "a calculated one from the Alexandria database"}, "ground_state": {"method": "r²SCAN+rVV10", "program": "dft", "energy_above_hull_meV_per_atom": 55, "magnetic_order": "ferromagnetic", "kind_of_order_is_decided_in_this_method": false}, "notes_on_the_results": {"notes": ["The conduction band comes within 0.02 eV of its bottom at the zone-boundary point k = (0, 0.5, 1) too.", "Electrons, whose edge lies at the zone-boundary point k = (0, 0, 1.5): 640 mₑ in the ab plane and 1500 along c, with a harmonic mean of 780. Their band comes within 0.02 eV of that edge at the zone-boundary point k = (0, 0.5, 1), where the gap counts as direct. Their density-of-states mass, that of one band with both spins which would hold as many carriers as all their valleys do, is 20.9 mₑ. At the edge's own wavevector, the next band of its spin lies 0.16 eV higher. Among the states within 0.1 eV of the edge, that vertical distance falls to about 0.13 eV. The other spin's edge lies about 0.80 eV higher.", "Holes, whose edge lies at the zone-boundary point k = (0, 0.5, 1): 1000 mₑ in the ab plane and 630 along c, with a harmonic mean of 840. Their density-of-states mass, that of one band with both spins which would hold as many carriers as all their valleys do, is 21.9 mₑ. At the edge's own wavevector, the next band of its spin lies 0.15 eV lower. Among the states within 0.1 eV of the edge, that vertical distance falls to about 0.10 eV. The other spin's edge lies about 1.60 eV lower.", "The gap of these bands, 1.94 eV, is well under HSE06's, 3.88, so their edges may be other states than the real ones, or have other shapes.", "The remaining notes are on the crystal's structure and ground state.", "The magnetic order is undecided, since the lowest states are too close to rank with confidence."], "on_the_method": {"known_error": "We have no test on magnets or on bands as narrow as its electrons' and holes', whose masses depend strongly on the functional, and whose real carriers often hop as small polarons."}}, "run_times": {"this_property": ["r²SCAN+rVV10 single point with band energies, 4 runs (12 atoms, 196 k-points, spin-polarised): from 57 s (bands at 35 k-points) to 1.9 min (bands at 320 k-points) on 16 vCPUs (Intel Xeon), summing to 5.6 min.", "BoltzTraP2, band interpolation and Boltzmann transport (12 atoms, 7 bands, 35 irreducible k-points): 5 s on 4 vCPUs (AMD EPYC).", "Together these used 90 vCPU-minutes."]}}